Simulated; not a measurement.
{"formula": "YGaIrO6", "space_group": "P-31c", "property": "phonon spectrum", "method": {"name": "harmonic phonons by finite displacements in r²SCAN", "program": "The DFT code for the forces and phonopy 4.13 for the interpolation, with our own scripts for the force constants and sums", "known_error": "In our tests of r²SCAN on magnetic insulators, mostly with a U, the highest optical frequency at Γ, without any longitudinal shift, was typically 1% from the measured one and at worst 35% (17 crystals), and the entropy, which lacks the spins' part, up to 22% too low (4)."}, "notes": ["The force constants are from frozen waves at 6 distinct wavevectors, on a superlattice that is at least 10 Å across.", "Its magnetic state has less symmetry than its space group, as has any distortion that comes with it, which can split modes, and where it makes two kinds of one named point, the softer is listed.", "The LO–TO splitting is from Born charges and ε∞ found by perturbation theory with PBEsol+U, on the crystal as relaxed in PBEsol+U, with a U of 2.5 eV on Ir, so the longitudinal modes and the highest frequency are less sure than the rest.", "The sums over the modes are given whether or not the crystal survives to each temperature, and leave out anharmonicity, thermal expansion and the spins' part.", "An instability between the calculated wavevectors could be missed, as could a weak one to a uniform strain.", "The Debye temperature is that of a Debye spectrum with the same mean frequency, and can lie far from the usual one, which rests on the sound waves.", "The dispersion's lines are in the reciprocal axes of the conventional cell, and run from Γ up to the wave that doubles the primitive cell. A point with * is interpolated, which is least sure for the lowest branches, and can make a real mode imaginary. At ζ = 0 the longitudinal modes have their shift for that direction. The moments make some equivalent directions unlike. Each line is only one of those, and its indices don't say which.", "The values leave out spin–orbit coupling.", "The remaining notes are on the crystal's structure and ground state.", "The magnetic orders were compared without spin–orbit coupling, which is strong on Ir, and can change which is lowest.", "r²SCAN can choose the wrong magnetic order, or give one to a crystal that really has none."], "caution": "The crystal's structure or ground state is in some doubt; see the notes after the results.", "structure": {"cell": {"a": 5.103, "c": 9.691}, "sites": [["Y", "2b", 0, 0, 0], ["Ga", "2c", "1/3", "2/3", 0.25], ["Ir", "2d", "2/3", "1/3", 0.25], ["O", "12i", 0.0074, 0.364, 0.6407]], "relaxed_in": "r²SCAN", "starting_structure": "a calculated one from the Alexandria database"}, "values": {"has_imaginary_modes": false, "highest_frequency_cm-1": 744, "optical_frequencies_at_gamma_cm-1": [90, 90, 113, 133, 133, 133, 140, 158, 163, 163, 209, 214, 224, 239, 241, 267, 270, 278, 282, 285, 306, 309, 314, 317, 321, 333, 366, 401, 403, 419, 421, 453, 476, 477, 482, 491, 496, 573, 580, 583, 584, 596, 596, 601, 606, 610, 628, 631, 724, 732, 744], "frequencies_at_zone_boundary_cm-1": {"M": [49, 77, 81, 100, 115, 118, 128, 136, 140, 148, 154, 167, 177, 195, 219, 226, 231, 234, 263, 263, 265, 269, 276, 286, 305, 319, 324, 324, 367, 376, 410, 419, 420, 425, 457, 472, 493, 494, 512, 517, 568, 581, 587, 588, 593, 614, 617, 619, 621, 639, 694, 697, 713, 723], "A": [56, 56, 56, 56, 82, 82, 134, 134, 152, 152, 153, 153, 218, 218, 224, 224, 227, 227, 272, 272, 275, 275, 298, 298, 312, 312, 316, 316, 356, 356, 410, 410, 412, 412, 478, 478, 483, 483, 489, 489, 581, 581, 584, 584, 588, 588, 620, 620, 624, 624, 712, 712, 740, 740], "L": [80, 80, 84, 84, 110, 110, 131, 131, 148, 148, 158, 158, 183, 183, 219, 219, 236, 236, 263, 263, 272, 272, 280, 280, 313, 313, 321, 321, 373, 373, 415, 415, 418, 418, 464, 464, 491, 491, 512, 512, 579, 579, 592, 592, 592, 592, 615, 615, 635, 635, 693, 693, 712, 712]}, "dispersion_cm-1": {"(ζ, 0, 0)": {"ζ = 0": [0, 0, 0, 90, 90, 113, 133, 133, 136, 140, 158, 163, 175, 210, 215, 224, 239, 241, 269, 278, 282, 285, 288, 308, 314, 317, 319, 321, 333, 366, 403, 412, 419, 421, 453, 477, 480, 491, 496, 536, 573, 580, 583, 584, 596, 596, 601, 609, 628, 631, 645, 724, 732, 744], "ζ = 1/4*": [54, 71, 75, 92, 106, 116, 119, 133, 138, 151, 153, 157, 166, 200, 214, 221, 230, 242, 268, 270, 277, 279, 282, 300, 313, 315, 324, 329, 357, 361, 413, 414, 418, 421, 459, 460, 491, 496, 501, 528, 573, 579, 588, 590, 591, 604, 607, 618, 624, 633, 663, 712, 720, 739], "ζ = 1/2": [49, 77, 81, 100, 115, 118, 128, 136, 140, 148, 154, 167, 177, 195, 219, 226, 231, 234, 263, 263, 265, 269, 276, 286, 305, 319, 324, 324, 367, 376, 410, 419, 420, 425, 457, 472, 493, 494, 512, 517, 568, 581, 587, 588, 593, 614, 617, 619, 621, 639, 694, 697, 713, 723]}, "(ζ, ζ, 0)": {"ζ = 0": [0, 0, 0, 90, 90, 113, 133, 133, 136, 140, 158, 163, 175, 209, 216, 224, 239, 241, 267, 278, 282, 285, 288, 306, 314, 317, 321, 321, 333, 366, 402, 413, 419, 421, 453, 477, 477, 491, 496, 537, 574, 580, 583, 584, 596, 596, 601, 607, 628, 631, 648, 724, 732, 744], "ζ = 1/3*": [84, 85, 107, 107, 114, 115, 118, 121, 138, 141, 154, 159, 193, 194, 216, 224, 227, 231, 250, 251, 275, 278, 283, 284, 307, 310, 322, 324, 373, 374, 414, 421, 432, 432, 461, 461, 479, 486, 515, 516, 576, 577, 588, 592, 592, 593, 613, 614, 649, 650, 692, 694, 712, 714], "ζ = 1/2": [49, 77, 81, 100, 115, 118, 128, 136, 140, 148, 154, 167, 177, 195, 219, 226, 231, 234, 263, 263, 265, 269, 276, 286, 305, 319, 324, 324, 367, 376, 410, 419, 420, 425, 457, 472, 493, 494, 512, 517, 568, 581, 587, 588, 593, 614, 617, 619, 621, 639, 694, 697, 713, 723]}, "(0, 0, ζ)": {"ζ = 0": [0, 0, 0, 90, 90, 113, 133, 133, 134, 140, 163, 163, 200, 209, 214, 224, 239, 241, 267, 270, 278, 282, 296, 306, 309, 314, 317, 321, 333, 366, 401, 403, 419, 421, 475, 476, 477, 482, 491, 496, 573, 580, 583, 584, 596, 601, 606, 610, 628, 631, 681, 724, 732, 744], "ζ = 1/4*": [29, 29, 45, 79, 79, 106, 134, 136, 141, 141, 160, 160, 206, 213, 218, 224, 234, 237, 268, 271, 276, 279, 296, 306, 308, 312, 315, 320, 343, 364, 404, 406, 416, 418, 477, 478, 478, 484, 488, 494, 575, 582, 583, 584, 591, 595, 612, 616, 626, 629, 692, 723, 734, 744], "ζ = 1/2": [56, 56, 56, 56, 82, 82, 134, 134, 152, 152, 153, 153, 218, 218, 224, 224, 227, 227, 272, 272, 275, 275, 298, 298, 312, 312, 316, 316, 356, 356, 410, 410, 412, 412, 478, 478, 483, 483, 489, 489, 581, 581, 584, 584, 588, 588, 620, 620, 624, 624, 712, 712, 740, 740]}}, "density_of_states": {"bin_width_cm-1": 40, "percent_of_modes": [0, 3, 7, 10, 5, 7, 8, 8, 4, 3, 7, 4, 7, 0, 10, 8, 2, 4, 2]}, "mean_frequency_cm-1": 366, "mean_frequency_by_element_cm-1": {"Y": 159, "Ga": 222, "Ir": 204, "O": 452}, "debye_temperature_of_the_mean_frequency_K": 703, "widest_gap_cm-1": 31, "branch_groups": [{"branches": 30, "range_cm-1": [0, 383], "kinetic_energy_percent": {"O": 44, "Y": 20, "Ga": 18, "Ir": 17}}, {"branches": 4, "range_cm-1": [401, 433], "kinetic_energy_percent": {"O": 95}}, {"branches": 6, "range_cm-1": [453, 537], "kinetic_energy_percent": {"O": 91}}, {"branches": 14, "range_cm-1": [568, 744], "kinetic_energy_percent": {"O": 95}}], "zero_point_energy_meV_per_atom": 68.1, "vibrational_free_energy_meV_per_atom": {"50 K": 68, "100 K": 66, "200 K": 58, "298 K": 42, "600 K": -43, "1000 K": -210}, "vibrational_entropy_J_per_K_mol_atoms": {"50 K": 1.2, "100 K": 4.6, "200 K": 12.2, "298 K": 18.9, "600 K": 33.8, "1000 K": 45.9}, "isochoric_heat_capacity_J_per_K_mol_atoms": {"50 K": 2.8, "100 K": 7.5, "200 K": 14.7, "298 K": 18.8, "600 K": 23.0, "1000 K": 24.2}, "isochoric_specific_heat_at_298_K_J_per_g_K": 0.379, "mean_on_site_force_constant_N_per_m": {"Y": 157, "Ga": 253, "Ir": 770, "O": 220}, "rms_displacement_along_one_axis_at_298_K_Å": {"Y": 0.073, "Ga": 0.07, "Ir": 0.057, "O": 0.08}, "rms_displacement_along_one_axis_at_0_K_Å": {"Y": 0.037, "Ga": 0.038, "Ir": 0.026, "O": 0.054}, "rms_displacement_by_axis_at_298_K_Å": {"Y": {"c": 0.064, "perpendicular to c": 0.077}, "Ga": {"c": 0.082, "perpendicular to c": 0.063}, "Ir": {"c": 0.065, "perpendicular to c": 0.053}, "O": {"c": 0.084, "perpendicular to c": 0.078}}}, "ground_state": {"method": "r²SCAN", "program": "dft", "energy_above_hull_meV_per_atom": 34, "magnetic_order": "antiferromagnetic", "kind_of_order_is_decided_in_this_method": false}, "notes_on_the_results": {"notes": ["The optical frequencies at Γ are without the shift of the longitudinal modes, which takes none above the highest.", "The zone's boundary is listed only where a wave doubles the cell. The softest mode there has 45% of its kinetic energy on Y, 33% on Ir, 11% on Ga and 11% on O. Y moves furthest.", "The forces are those of its calculated antiferromagnetic order at 0 K.", "The remaining notes are on the crystal's structure and ground state.", "The magnetic order is undecided, since the states that were compared may fill their orbitals differently.", "Without a U, the gap in r²SCAN of a compound with moments on an open d shell can be several times too narrow."]}, "run_times": {"this_property": ["r²SCAN single point, 134 runs (spin-polarised): from 55 s (36 atoms, 128 k-points) to 5.6 min (72 atoms, 64 k-points) on 16 vCPUs (AMD EPYC), summing to 6.3 h.", "PBEsol+U single point, 6 runs (36 atoms, 24 k-points, spin-polarised): 29 to 56 s each on 4 vCPUs (AMD EPYC), summing to 4.5 min.", "PBEsol+U single point, 2 runs (36 atoms, spin-polarised): 21 s (90 k-points) and 26 s (96 k-points) on 16 vCPUs (AMD EPYC).", "PBEsol+U search for the lowest filling of the orbitals (36 atoms, 6 k-points, spin-polarised, light settings): 11 s on 4 vCPUs (AMD EPYC).", "PBEsol+U relaxation (36 atoms, 54 k-points, spin-polarised, 5 steps): 38 s on 16 vCPUs (AMD EPYC).", "PBEsol+U single point with band energies, 2 runs (36 atoms, 90 k-points, spin-polarised): 40 s (bands at 36 k-points) and 74 s (bands at 122 k-points) on 16 vCPUs (AMD EPYC).", "PBEsol+U DFPT permittivity and Born charges with their ground state (36 atoms, 90 k-points, further k-points of its own for the field's response, spin-polarised): 7.1 min on 16 vCPUs (AMD EPYC).", "phonopy, phonon spectrum and thermal properties from given force constants (18 atoms): 6 s on 4 vCPUs (AMD EPYC).", "phonopy, phonon density of states from given force constants (18 atoms): 3 s on 4 vCPUs (AMD EPYC).", "phonopy, phonon dispersion from given force constants (18 atoms): 1 s on 4 vCPUs (AMD EPYC).", "Together these used 103 vCPU-hours."]}}